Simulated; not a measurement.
{"formula": "HfFeCoGa", "space_group": "F-43m", "property": "relaxed structure and formation energy", "method": {"name": "r²SCAN", "program": "dft", "known_error": "On magnetic metals in our tests, it missed measured formation enthalpies by 0.08 eV per atom and volumes by 2% on average. Its competing phases and elements may have used any of our builds. Put on one zero, their energies agreed within 0.13 meV per atom in nine of ten, but about one magnetic run in fifty ended in another state."}, "notes": ["A learned potential took the relaxation's first steps, and DFT finished it. No distortion of lower symmetry was looked for, except any that an order of spins or orbitals brings, so the crystal may be unstable against one.", "The hull is built from a list of measured and predicted phases of these elements, in the same method. Most of those were relaxed by a learned potential and then loosely by DFT, which in a few left the potential's cell as it was.", "In our tests the cohesive energies of 22 transition metals missed by 0.4 eV per atom on average, and a compound carries its elements' errors in proportion.", "The states at the Fermi level are averaged over about 0.1 eV.", "Our list of phases has no other structure of this formula, so none was compared.", "r²SCAN puts the magnetic metals Cr, Fe and Co too low in energy beside many of their compounds, so one that has been made can seem unstable, most of all where that element is among its competing phases. In our tests, the formation energies of CoSb, Co₂P, Zr₂Co, HfCo₂, FeGe, FeSi and Cr₃Si lay about 0.1 to 0.2 eV per atom above measured ones, but those of Pt's alloys with Cr or Fe (CrPt₃, FePt, FePt₃ and Fe₃Pt) lay about as far below.", "r²SCAN can give a metal moments that are too large, or that the real one lacks, and can choose the wrong order."], "caution": "Some of these results are doubtful; see the notes after them.", "values": {"formation_energy_eV_per_atom": -0.27, "energy_above_hull_meV_per_atom": 142, "cohesive_energy_eV_per_atom": 4.92, "band_gap_eV": 0.0, "states_at_fermi_level_per_eV_per_atom": 0.46, "unenhanced_sommerfeld_coefficient_mJ_per_K2_per_mol_of_atoms": 1.09, "density_g_per_cm3": 10.88, "volume_Å3_per_atom": 13.85, "magnetic_order": "ferrimagnetic", "kind_of_order_is_decided_in_this_method": false, "net_moment_μB_per_formula_unit": 0.15, "formation_energy_with_spin_orbit_eV_per_atom": -0.274, "band_gap_with_spin_orbit_eV": 0.0, "states_at_fermi_level_with_spin_orbit_per_eV_per_atom": 0.47, "dimensions_of_bonding": 3, "is_polar": null, "nearest_neighbours_Å": {"Fe–Ga": 2.62, "Hf–Co": 2.62, "Hf–Fe": 2.62}, "neighbours": {"Hf": "4 Fe at 2.62 Å, 4 Co at 2.62 Å and 6 Ga at 3.03 Å", "Fe": "4 Hf at 2.62 Å, 4 Ga at 2.62 Å and 6 Co at 3.03 Å", "Co": "4 Hf at 2.62 Å, 4 Ga at 2.62 Å and 6 Fe at 3.03 Å", "Ga": "4 Fe at 2.62 Å, 4 Co at 2.62 Å and 6 Hf at 3.03 Å"}, "lowest_mixture_of_other_formulas": [{"formula": "Fe9Co7", "space_group": "Pm-3m", "share_of_atoms": 0.444, "formation_energy_eV_per_atom": -0.205, "structure_is_from": "the Materials Project"}, {"formula": "HfGa", "space_group": "I4_1/amd", "share_of_atoms": 0.389, "formation_energy_eV_per_atom": -0.604, "structure_is_by_analogy": true}, {"formula": "HfCoGa", "space_group": "P-62m", "share_of_atoms": 0.167, "formation_energy_eV_per_atom": -0.513, "structure_is_from": "the Materials Project"}], "energy_above_that_mixture_meV_per_atom": 142}, "structure": {"cell": {"a": 6.052}, "sites": [["Hf", "4a", 0, 0, 0], ["Fe", "4c", 0.25, 0.25, 0.25], ["Co", "4d", 0.75, 0.75, 0.75], ["Ga", "4b", 0.5, 0.5, 0.5]], "relaxed_in": "r²SCAN", "before_relaxation": {"source": "a calculated one from the Open Quantum Materials Database", "space_group": "F-43m", "cell": {"a": 5.997}, "sites": [["Hf", "4a", 0, 0, 0], ["Fe", "4c", 0.25, 0.25, 0.25], ["Co", "4d", 0.75, 0.75, 0.75], ["Ga", "4b", 0.5, 0.5, 0.5]]}}, "notes_on_the_results": {"notes": ["The values with spin–orbit coupling rest on a further run, with no atom moved and the spins started along c. All the others leave it out. The coupling's change in the states at the Fermi level is only rough, above all near a band's edge, since its tetrahedra aren't corrected for the bands' curvature.", "Another order lies about as low in the rougher runs, and the net moment is small, so the kind of order isn't decided.", "The formation energy is relative to hcp Hf, ferromagnetic bcc Fe, ferromagnetic fcc Co (lower in r²SCAN than its usual form) and α-Ga.", "The HfGa in the mixture lies 29 meV per atom below a measured form, which is in space group Pbcm (COD 1522450).", "In its magnetic order, a distortion strains the crystal by up to 2.4% and shifts atoms by up to 0.01 Å, which is averaged out in the structure that is given.", "The search for the ground state has two passes, and its times and messages cover both. That descent is used where it ends clearly lower. The competing phases had no such descent, so a magnetic one may have a lower state too, which would raise the crystal against it.", "The filling of the orbitals can lower the symmetry, and so split sites and k-points that would be equivalent. The space group, polarity and names of k-points here are those of the structure with any slight distortion averaged out. To within 0.01 Å, the relaxed atoms themselves have the space group Pmm2."]}, "run_times": {"relaxation_and_ground_state": ["The learned potential PET-OMat, first guess at the structure, which DFT may not use (4 atoms): 8 s on 4 vCPUs (AMD EPYC).", "r²SCAN single point, 5 runs (spin-polarised): from 14 s (4 atoms, 8×8×8 k-mesh, light settings) to 3.4 min (8 atoms, 768 k-points) on 4 vCPUs, summing to 7.3 min.", "r²SCAN single point, 3 runs (spin-polarised): from 2.2 min (8 atoms, 2,048 k-points) to 5.0 min (16 atoms, 216 k-points, light settings) on 16 vCPUs (AMD EPYC), summing to 10 min.", "r²SCAN relaxation, 13 runs: from 9 s (4 atoms, 9×9×9 k-mesh, 5 steps) to 5.0 min (8 atoms, 768 k-points, spin-polarised, 5 steps) on 4 vCPUs, summing to 17 min.", "r²SCAN relaxation, 3 runs (spin-polarised, 5 steps): from 21 s (4 atoms, 16×16×16 k-mesh) to 4.5 min (8 atoms, 2,048 k-points) on 16 vCPUs, summing to 5.2 min.", "r²SCAN single point, 12 runs (light settings): from 6 s (4 atoms, 9×9×9 k-mesh) to 65 s (8 atoms, 432 k-points, spin-polarised) on 4 vCPUs, summing to 4.5 min.", "r²SCAN single point, with its SCF unconverged, 2 runs (16 atoms, spin-polarised, light settings): 7.6 min (6×6×6 k-mesh) and 11 min (216 k-points) on 4 vCPUs (AMD EPYC).", "r²SCAN relaxation (8 atoms, 392 k-points, spin-polarised, 5 steps): 2.0 min on 16 vCPUs (AMD EPYC).", "r²SCAN relaxation, 3 runs (spin-polarised): from 7.8 min (4 atoms, 9×9×9 k-mesh, 11 steps) to 12 min (8 atoms, 2,048 k-points, 2 steps) on 4 vCPUs (Intel Xeon), summing to 31 min.", "r²SCAN search for the lowest filling of the orbitals, 6 runs (spin-polarised): from 15 s (4 atoms, 8×8×8 k-mesh, light settings) to 4.0 min (8 atoms, 768 k-points) on 4 vCPUs (Intel Xeon), summing to 11 min.", "r²SCAN search for the lowest filling of the orbitals (8 atoms, 2,048 k-points, spin-polarised): 5.4 min on 16 vCPUs (Intel Xeon).", "r²SCAN relaxation, with its SCF unconverged, 2 runs (spin-polarised, 1 step): 2.5 min (4 atoms, 9×9×9 k-mesh) and 12 min (8 atoms, 350 k-points) on 4 vCPUs (Intel Xeon).", "r²SCAN single point with band energies (8 atoms, 768 k-points, bands at 320 k-points, spin-polarised): 2.0 min on 4 vCPUs (Intel Xeon).", "r²SCAN single point with density of states (8 atoms, 245 k-points, 1,960-point k-mesh for the density of states, spin-polarised): 2.8 min on 4 vCPUs (Intel Xeon).", "r²SCAN+SOC single point with density of states (8 atoms, 245 k-points, 1,960-point k-mesh for the density of states): 5.6 min on 4 vCPUs (Intel Xeon).", "Together these used 14 vCPU-hours."]}}